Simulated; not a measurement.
{"formula": "HfNbNi14", "space_group": "P4/mmm", "property": "Bader charges", "method": {"name": "r²SCAN, with Bader's analysis of the density", "program": "our DFT code", "known_error": "In our tests on over 100 crystals, our DFT code's and VASP's mean charges of an element differed by 0.01 e in the median, and by about 0.3 e at most, in perchlorates, where our DFT code's match a calculation with all the electrons."}, "notes": ["Sites are numbered by element in the order of the structure's list, and are given only where an element's atoms differ by 0.05 e or more.", "A Bader charge is not an oxidation state: in a salt it's usually smaller, and in an alloy it also counts how the atoms share the space.", "Our own script averages the atoms' charges, and gives any maximum of the density on a bond between two like atoms of a non-metal or metalloid to those atoms.", "Electrons between the atoms, as in an electride, count as an atom's unless the density has a maximum there.", "The values leave out spin–orbit coupling.", "The remaining notes are on the crystal's structure and ground state.", "r²SCAN can give a metal moments that are too large, or that the real one lacks, and can choose the wrong order."], "caution": "The crystal's structure or ground state is in some doubt; see the notes after the results.", "structure": {"cell": {"a": 5.087, "c": 7.09}, "sites": [["Hf", "1a", 0, 0, 0], ["Nb", "1c", 0.5, 0.5, 0], ["Ni", "1b", 0, 0, 0.5], ["Ni", "1d", 0.5, 0.5, 0.5], ["Ni", "2e", 0, 0.5, 0.5], ["Ni", "2f", 0, 0.5, 0], ["Ni", "8r", 0.2525, 0.2525, 0.2628]], "relaxed_in": "r²SCAN", "starting_structure": "a calculated one from the Alexandria database"}, "values": {"mean_charges_e": {"Hf": 1.59, "Nb": 1.27, "Ni": -0.2}, "charges_of_unlike_sites_e": {"Ni1": 0.04, "Ni2": 0.07, "Ni3": -0.03, "Ni4": -0.48, "Ni5": -0.25}, "mean_basin_volumes_Å3": {"Hf": 11.6, "Nb": 12.2, "Ni": 11.4}}, "ground_state": {"method": "r²SCAN", "program": "our DFT code", "energy_above_hull_meV_per_atom": 50, "magnetic_order": "ferromagnetic"}, "notes_on_the_results": {"notes": ["The remaining notes are on the crystal's structure and ground state.", "A distortion to a lower symmetry shifts atoms by up to 0.01 Å, which is averaged out in the structure that is given."]}, "run_times": {"this_property": ["Our DFT code, r²SCAN single point with Bader charges (16 atoms, 1,176 k-points, spin-polarised): 4.1 min on 16 vCPUs (Intel Xeon)."]}}